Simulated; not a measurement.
{"formula": "C2H7N11", "space_group": "P-1", "property": "refractive index and optical absorption", "method": {"name": "r²SCAN+rVV10 by independent particles, moved to HSE06's gap, without excitons, local fields, phonons or spin–orbit coupling", "program": "dft", "known_error": "In our tests on three crystals of molecules or rare-gas atoms the refractive index was 6 to 9% too high, partly because their relaxed cells are denser than the measured ones."}, "notes": ["Local fields, which are strong in a molecule or a molecular ion, would lower the index most along its bonds, and can halve the birefringence.", "The onsets rest on HSE06's gap, which is too narrow in such crystals, and leave out excitons, which lower a real edge and so take back much of that error, or reverse it. In our two tests, that gap lay 0.3 and 0.4 eV above the measured edge of absorption.", "Coordinates of k are in the reciprocal axes of the conventional cell.", "The remaining notes are on the crystal's structure and ground state.", "In a crystal of molecules, the gap in r²SCAN+rVV10 was typically 35 to 45% narrower than by G₀W₀ in our tests."], "structure": {"cell": {"a": 9.727, "b": 9.523, "c": 9.682, "alpha": 73.39, "beta": 74.93, "gamma": 63.59}, "sites": [["C", "2i", 0.0525, 0.2811, 0.4752], ["C", "2i", 0.1239, 0.8044, 0.7505], ["C", "2i", 0.1993, 0.7064, 0.1267], ["C", "2i", 0.4172, 0.1151, 0.1213], ["H", "2i", 0.0122, 0.9694, 0.3395], ["H", "2i", 0.0263, 0.6518, 0.8789], ["H", "2i", 0.0553, 0.5925, 0.2377], ["H", "2i", 0.113, 0.0867, 0.2288], ["H", "2i", 0.1321, 0.207, 0.9136], ["H", "2i", 0.1409, 0.1398, 0.771], ["H", "2i", 0.119, 0.9372, 0.0125], ["H", "2i", 0.2295, 0.5742, 0.8555], ["H", "2i", 0.2471, 0.935, 0.6295], ["H", "2i", 0.3214, 0.8365, 0.0139], ["H", "2i", 0.3158, 0.4784, 0.2316], ["H", "2i", 0.4308, 0.5856, 0.1345], ["H", "2i", 0.4504, 0.7412, 0.7722], ["H", "2i", 0.4668, 0.6787, 0.6249], ["N", "2i", 0.0104, 0.0745, 0.2765], ["N", "2i", 0.0621, 0.6942, 0.1687], ["N", "2i", 0.0734, 0.172, 0.8662], ["N", "2i", 0.0917, 0.389, 0.3715], ["N", "2i", 0.0952, 0.7177, 0.4713], ["N", "2i", 0.127, 0.6647, 0.8314], ["N", "2i", 0.1754, 0.1596, 0.5288], ["N", "2i", 0.2069, 0.5997, 0.517], ["N", "2i", 0.2119, 0.8389, 0.045], ["N", "2i", 0.2192, 0.2913, 0.0315], ["N", "2i", 0.2472, 0.3292, 0.3616], ["N", "2i", 0.2554, 0.8257, 0.6926], ["N", "2i", 0.2681, 0.1504, 0.125], ["N", "2i", 0.2973, 0.1942, 0.4541], ["N", "2i", 0.3202, 0.5017, 0.548], ["N", "2i", 0.3253, 0.5814, 0.1692], ["N", "2i", 0.3346, 0.3358, 0.9746], ["N", "2i", 0.3982, 0.7021, 0.7218], ["N", "2i", 0.4134, 0.8069, 0.37], ["N", "2i", 0.4627, 0.2259, 0.0299], ["N", "2i", 0.4583, 0.8937, 0.2881], ["N", "2i", 0.4799, 0.0202, 0.7991]], "relaxed_in": "r²SCAN+rVV10", "starting_structure": "a measured one from the Crystallography Open Database"}, "values": {"refractive_index_at_long_wavelengths": 1.72, "electronic_permittivity": 2.96, "refractive_index_at_589_nm": 1.75, "refractive_index_at_589_nm_by_polarisation": {"at 27° from c": 1.46, "at 27° from a": 1.86, "at 56° from b": 1.91}, "birefringence_at_long_wavelengths": 0.421, "birefringence_at_589_nm": 0.454, "abbe_number": 31, "onset_of_direct_absorption_at_1_per_μm_eV": 4.9, "onset_above_band_gap_eV": 0.16, "onset_of_direct_absorption_at_10_per_μm_eV": 5.44, "direct_absorption_at_589_nm_per_μm": 0, "efficiency_of_an_ideal_solar_cell_0.5_μm_thick_by_direct_absorption_percent": 0.0}, "ground_state": {"method": "r²SCAN+rVV10", "program": "dft", "energy_above_hull_meV_per_atom": 270, "magnetic_order": "none"}, "notes_on_the_results": {"notes": ["Every transition is moved up by 1.01 eV, which makes the least direct gap 4.75 eV, as in HSE06. That is also its band gap, to within 0.02 eV.", "The transition across r²SCAN+rVV10's least direct gap, at the zone-boundary point k = (0.5, 0.5, 0.5), is forbidden or nearly so: its Kane energy 2|p|²/m is under 0.01 eV. The first transition at that point whose mean Kane energy is 1 eV or more lies 0.75 eV higher.", "Some polarisation reaches 1 per μm at 4.88 eV, and at 5.13 eV all of them do, a spread of 0.25 eV. The first polarisation lies at 44° from c and the last at 56° from c, 21° apart. In between, the strongest absorption falls back to 1.4 per μm, at 5.01 eV.", "Up to 12 eV, the mean ε₂, smoothed by 0.1 eV, has peaks of 4.7 at 5.7 eV, 2.9 at 6.3 eV, 5.6 at 7.8 eV and 1.4 at 9.9 eV.", "The remaining notes are on the crystal's structure and ground state.", "Its volume ends 6% smaller than in the measured structure from which it began. The calculation leaves out thermal and zero-point expansion."]}, "run_times": {"this_property": ["HSE06 single point with band energies (80 atoms, 8 k-points, bands at 4 k-points): 47 s on 32 vCPUs (Intel Xeon).", "r²SCAN+rVV10 single point with independent-particle optics (80 atoms, 3×3×3 k-mesh, 328 bands, k·p interpolation between the k-points): 59 s on 16 vCPUs (Intel Xeon).", "r²SCAN+rVV10 single point with independent-particle optics (80 atoms, 3×3×3 k-mesh, 1 k-point for the optics, 119 empty bands): 94 s on 16 vCPUs (Intel Xeon).", "Together these used 66 vCPU-minutes."]}}